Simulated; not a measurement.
{"material": "amorphous SiO₂/largely crystalline HfO₂ with an oxide layer of 50% P and 50% Tc", "family": "dipole layers between amorphous silica and largely crystalline hafnia", "design": {"dopant": "P", "codopant": "Tc", "share": 50}, "added_cations_1e14_per_cm2": {"P": 3.63, "Tc": 3.63}, "method": "Learned potentials made this structure. NEP89 quenched the two films, and PET-MAD relaxed them, and then, with every mass set to 25 u, melted the middle of the stack at 5000 K, held it at 3200 K for 4.5 ps, cooled it to 1400 K in 9 ps and then to 100 K, and relaxed it. r²SCAN at 500 eV (PAW, Γ point, dipole correction) then relaxed it for up to 12 steps, towards 0.12 eV/Å. Atoms tagged 0 stayed where the potentials put them, and those tagged 2 moved as one body. The undoped stacks' and crystalline oxides' values were calculated beforehand in the DFT code, with the same PAW files. A threshold shift is the vacuum step of a blank, which is the same stack with a layer of HfO₂, less this stack's. In trials with P alone, no chain of bonds joined the silica to the hafnia in 3 of 16 cells. The shift of such a cell is that of two separate faces with the oxide between them, and not of a bonded gate stack. In trials with Tc alone, no chain of bonds joined the silica to the hafnia in 8 of 11 cells. The shift of such a cell is that of two separate faces with the oxide between them, and not of a bonded gate stack.", "check_against_measurements": "This method missed its check: for six elements, differences between mean shifts were 0.32 V off, where 0.25 was allowed and predicting no change gives 0.44. That supports a large change's direction, and not its size. The other quantities are unchecked. No measured shift was compared for P. No measured shift was compared for Tc.", "limits": "There is no silicon channel, gate metal or fixed charge, and the layer was put at the interface by hand. The potentials have no explicit long-range electrostatics. PET-MAD's energies favour large dipoles more than r²SCAN's do, so it probably exaggerates differences between layers. The slab's free faces can set its gap. The melt's height is fixed by an assumed volume for each oxide, which the added thickness mostly repeats.", "note": "This is one small glass. Its step scatters from glass to glass by 0.6 to 1.2 V, depending on the layer, so only the mean of many is a prediction. A state's shares are as the DFT code divides it among the atoms, and another division would give other shares.", "zero_of_the_shifts": "The blank only adds HfO₂ to HfO₂, which should shift nothing, yet its vacuum step lies 0.26 ± 0.05 V from that of the stack with no layer, for an unknown cause. So the zero of these shifts is unsure by about that much, and those from the blank were mostly more negative than the measured ones.", "left_out_of_the_mean_because": "the gap was under 0.2 eV", "r2SCAN": {"vacuum_step_hafnia_less_silica_eV": 1.135, "slab_gap_eV": 0.012, "highest_filled_state_shares": {"O": 0.96, "Si": 0.0, "Hf": 0.04, "Tc": 0.0, "P": 0.0}, "lowest_empty_state_shares": {"O": 0.46, "Si": 0.01, "Hf": 0.0, "Tc": 0.52, "P": 0.0}, "threshold_shift_V": -2.051, "largest_force_left_eV_per_angstrom": 0.094, "dopants": {"P": {"effective_coordination_number": 3.9, "oxygen_bond_angstrom": 1.536, "share_of_its_oxygens_on_Si": 0.31, "share_of_its_oxygens_on_Hf": 0.5}, "Tc": {"effective_coordination_number": 3.76, "oxygen_bond_angstrom": 1.722, "share_of_its_oxygens_on_Si": 0.19, "share_of_its_oxygens_on_Hf": 0.25}}, "Si_O_Si_bridges": 43, "oxygens_on_one_Si": 10, "O_O_bonds": 0}, "structure_from_the_learned_potentials": {"cell_angstrom": [10.5, 10.5, 32.0], "elements": "O O O O O O O O O O Si O O Si O Si O Si Si Si O O Si O Si Si O O O O O O O O O Si Si Si Si O O O O Si Si Si Si O O O O O O Si O Si Si Si O Si Si O O O Si O O O O O O O O O Hf O O Hf O O O O Hf Hf O Hf Hf O O O O O O O Hf Hf Hf O O O Hf O O O O Hf O O O O O Hf Hf O O O O Hf O O O Hf Hf O O Hf Hf O O O Hf O Hf O O Hf Hf O Hf O Hf O O O Tc O O O O O O O O P O P O O O P O Tc O O Tc O O O P O O O O O Tc O", "tags": "11111101011001100110110011000111111010000000110010101101010001010100000021221212222211112112111112211221111222121222221121212211222221111121221111111111111111111111111111111111", "positions_angstrom": [[7.492, 2.561, 14.825], [5.545, 7.703, 11.088], [8.605, 9.898, 10.546], [0.556, 10.474, 10.888], [1.942, 7.838, 14.483], [1.517, 2.455, 11.688], [4.453, 9.65, 6.992], [10.216, 1.4, 14.313], [8.537, 1.467, 6.543], [9.27, 6.116, 11.413], [3.071, 5.241, 11.554], [7.376, 3.233, 5.23], [0.946, 4.693, 7.232], [2.777, 2.576, 12.729], [5.571, 0.176, 10.829], [6.876, 3.673, 9.153], [5.668, 2.308, 6.755], [4.333, 0.034, 11.886], [0.995, 3.48, 10.553], [7.638, 4.477, 6.271], [7.515, 4.696, 10.203], [6.977, 2.11, 9.654], [7.037, 1.801, 6.015], [3.736, 7.984, 9.051], [1.555, 9.686, 11.854], [9.988, 10.144, 9.739], [4.227, 7.091, 6.644], [0.634, 2.072, 6.823], [2.06, 8.692, 7.125], [9.573, 9.831, 13.078], [1.636, 4.939, 10.869], [4.084, 5.716, 10.429], [7.93, 1.199, 12.362], [3.571, 3.94, 12.352], [8.432, 6.305, 13.962], [10.15, 5.696, 7.255], [7.22, 6.975, 14.862], [1.544, 3.213, 7.561], [5.978, 0.838, 9.402], [6.539, 0.26, 5.638], [0.088, 8.867, 8.957], [5.784, 6.479, 8.62], [7.687, 3.846, 7.769], [4.573, 2.698, 7.881], [5.858, 8.284, 12.581], [4.813, 7.01, 9.813], [0.469, 8.68, 7.375], [9.09, 5.178, 6.13], [4.796, 9.441, 12.975], [5.279, 3.87, 8.795], [2.885, 6.43, 12.645], [10.352, 9.984, 6.6], [3.006, 9.892, 11.217], [8.308, 10.126, 12.108], [9.738, 0.863, 8.73], [9.463, 5.675, 12.96], [5.798, 6.813, 7.013], [9.086, 5.111, 10.158], [4.536, 1.378, 8.837], [9.944, 0.983, 7.129], [3.575, 8.362, 7.462], [6.013, 7.231, 13.775], [6.461, 5.6, 6.184], [3.899, 1.426, 12.568], [6.073, 9.755, 6.855], [1.17, 8.098, 12.043], [9.519, 5.755, 8.749], [6.605, 8.215, 6.703], [3.15, 3.108, 7.22], [6.627, 10.364, 8.27], [1.504, 2.949, 9.149], [10.481, 7.232, 6.858], [4.69, 1.445, 24.953], [3.637, 1.826, 16.364], [1.188, 8.166, 26.342], [1.185, 9.42, 24.759], [4.667, 9.948, 17.018], [6.436, 5.582, 25.242], [0.889, 1.762, 16.788], [1.19, 6.695, 24.955], [6.436, 4.207, 26.712], [8.184, 9.422, 24.759], [9.937, 5.584, 25.242], [4.689, 2.915, 26.344], [7.794, 7.702, 21.962], [9.891, 5.848, 19.45], [4.609, 5.892, 22.342], [0.828, 0.063, 20.694], [8.187, 6.698, 24.952], [4.099, 6.794, 20.451], [0.062, 9.14, 18.017], [1.191, 4.169, 24.762], [2.233, 5.995, 17.799], [6.52, 10.385, 23.034], [6.605, 6.085, 17.91], [1.085, 6.748, 22.079], [1.367, 9.138, 19.506], [2.939, 1.767, 26.77], [2.937, 4.208, 26.721], [4.754, 9.327, 20.507], [9.667, 8.081, 16.694], [9.933, 1.768, 26.769], [2.939, 7.019, 26.77], [7.942, 8.204, 15.622], [2.143, 8.426, 21.576], [1.13, 9.949, 22.549], [8.319, 0.044, 20.871], [6.437, 9.459, 26.718], [8.188, 1.45, 24.944], [4.688, 6.697, 24.951], [5.067, 7.756, 22.643], [9.935, 0.332, 25.243], [8.199, 5.9, 22.467], [6.436, 7.016, 26.769], [9.937, 7.018, 26.768], [4.694, 9.421, 24.757], [4.685, 4.17, 24.761], [2.937, 0.333, 25.242], [10.29, 8.362, 22.646], [6.644, 5.951, 15.944], [1.186, 1.445, 24.959], [4.746, 9.606, 22.57], [4.689, 8.166, 26.342], [10.071, 5.732, 23.087], [2.938, 9.459, 26.711], [8.187, 2.916, 26.338], [3.07, 5.03, 19.463], [6.399, 5.359, 23.111], [8.188, 4.174, 24.756], [6.442, 1.765, 26.767], [8.187, 8.167, 26.343], [9.936, 4.21, 26.714], [6.44, 0.33, 25.242], [5.706, 7.761, 18.796], [5.431, 1.528, 18.59], [5.505, 3.466, 19.334], [8.426, 9.436, 22.648], [2.626, 0.367, 18.556], [1.187, 2.918, 26.346], [3.423, 3.218, 18.969], [2.938, 5.58, 25.247], [9.932, 9.46, 26.715], [6.89, 2.524, 20.706], [8.582, 5.21, 20.695], [8.44, 1.745, 20.421], [7.279, 9.034, 12.552], [0.184, 7.515, 20.132], [9.803, 3.598, 15.541], [8.863, 1.873, 18.806], [0.513, 6.037, 13.331], [6.493, 3.572, 12.575], [10.489, 9.607, 15.368], [3.018, 0.1, 23.088], [4.463, 8.093, 19.633], [2.107, 2.608, 14.181], [0.059, 10.425, 14.136], [9.879, 0.308, 23.165], [8.681, 6.86, 18.08], [0.144, 4.67, 17.945], [1.106, 5.4, 16.987], [1.712, 4.374, 15.988], [4.043, 0.852, 17.681], [9.597, 2.53, 21.335], [0.313, 6.488, 16.242], [0.751, 2.766, 15.487], [1.294, 5.338, 20.528], [4.845, 5.231, 18.361], [9.217, 4.028, 13.028], [1.638, 7.151, 13.247], [1.43, 10.357, 13.36], [2.752, 5.875, 23.015], [7.156, 4.345, 18.566], [3.182, 8.342, 18.836], [4.625, 4.412, 20.923], [7.828, 2.818, 13.221], [9.902, 3.725, 10.438]]}, "structure_after_r2SCAN": {"cell_angstrom": [10.5, 10.5, 32.0], "elements": "O O O O O O O O O O Si O O Si O Si O Si Si Si O O Si O Si Si O O O O O O O O O Si Si Si Si O O O O Si Si Si Si O O O O O O Si O Si Si Si O Si Si O O O Si O O O O O O O O O Hf O O Hf O O O O Hf Hf O Hf Hf O O O O O O O Hf Hf Hf O O O Hf O O O O Hf O O O O O Hf Hf O O O O Hf O O O Hf Hf O O Hf Hf O O O Hf O Hf O O Hf Hf O Hf O Hf O O O Tc O O O O O O O O P O P O O O P O Tc O O Tc O O O P O O O O O Tc O", "tags": "11111101011001100110110011000111111010000000110010101101010001010100000021221212222211112112111112211221111222121222221121212211222221111121221111111111111111111111111111111111", "positions_angstrom": [[7.733, 2.588, 15.01], [5.572, 7.709, 11.132], [8.679, 9.97, 10.614], [0.649, 10.502, 10.851], [1.973, 7.891, 14.47], [1.549, 2.482, 11.707], [4.453, 9.65, 6.992], [10.355, 1.526, 14.37], [8.537, 1.467, 6.543], [9.295, 6.098, 11.426], [3.081, 5.272, 11.552], [7.376, 3.233, 5.23], [0.946, 4.693, 7.232], [2.816, 2.613, 12.744], [5.588, 0.179, 10.824], [6.876, 3.673, 9.153], [5.668, 2.308, 6.755], [4.378, 0.044, 11.916], [1.014, 3.488, 10.565], [7.638, 4.477, 6.271], [7.526, 4.686, 10.202], [6.978, 2.11, 9.633], [7.037, 1.801, 6.015], [3.736, 7.984, 9.051], [1.596, 9.721, 11.878], [10.029, 10.162, 9.759], [4.227, 7.091, 6.644], [0.634, 2.072, 6.823], [2.06, 8.692, 7.125], [9.637, 9.952, 13.15], [1.653, 4.954, 10.853], [4.095, 5.74, 10.425], [7.926, 1.256, 12.453], [3.602, 3.972, 12.33], [8.459, 6.28, 13.976], [10.15, 5.696, 7.255], [7.375, 7.059, 14.958], [1.544, 3.213, 7.561], [5.978, 0.838, 9.402], [6.539, 0.26, 5.638], [0.088, 8.867, 8.957], [5.784, 6.479, 8.62], [7.687, 3.846, 7.769], [4.573, 2.698, 7.881], [5.941, 8.307, 12.636], [4.835, 7.037, 9.84], [0.469, 8.68, 7.375], [9.09, 5.178, 6.13], [4.883, 9.479, 13.008], [5.279, 3.87, 8.795], [2.889, 6.478, 12.62], [10.352, 9.984, 6.6], [3.064, 9.864, 11.261], [8.365, 10.203, 12.18], [9.738, 0.863, 8.73], [9.5, 5.672, 12.984], [5.798, 6.813, 7.013], [9.099, 5.104, 10.171], [4.536, 1.378, 8.837], [9.944, 0.983, 7.129], [3.575, 8.362, 7.462], [6.135, 7.318, 13.876], [6.461, 5.6, 6.184], [3.924, 1.447, 12.562], [6.073, 9.755, 6.855], [1.16, 8.145, 12.055], [9.519, 5.755, 8.749], [6.605, 8.215, 6.703], [3.15, 3.108, 7.22], [6.627, 10.364, 8.27], [1.504, 2.949, 9.149], [10.481, 7.232, 6.858], [5.063, 1.735, 25.201], [3.561, 2.156, 16.496], [1.561, 8.456, 26.591], [1.558, 9.71, 25.008], [4.724, 10.26, 16.918], [6.809, 5.872, 25.491], [0.916, 1.766, 16.866], [1.563, 6.985, 25.203], [6.809, 4.497, 26.961], [8.557, 9.712, 25.008], [10.31, 5.873, 25.491], [5.062, 3.205, 26.593], [8.17, 7.935, 22.309], [10.174, 6.097, 19.691], [4.958, 6.142, 22.56], [1.122, 0.247, 20.871], [8.56, 6.988, 25.201], [4.459, 7.028, 20.676], [0.464, 9.148, 18.098], [1.563, 4.459, 25.011], [2.427, 6.117, 17.955], [6.892, 10.64, 23.276], [6.858, 6.278, 18.079], [1.414, 7.005, 22.323], [1.66, 9.301, 19.718], [3.312, 2.057, 27.018], [3.31, 4.498, 26.969], [5.107, 9.56, 20.726], [9.918, 8.181, 16.829], [10.306, 2.058, 27.018], [3.312, 7.308, 27.019], [8.209, 8.264, 15.621], [2.467, 8.663, 21.743], [1.492, 10.214, 22.744], [8.644, 0.165, 21.052], [6.81, 9.748, 26.966], [8.561, 1.74, 25.192], [5.06, 6.987, 25.199], [5.382, 8.011, 22.87], [10.308, 0.622, 25.492], [8.552, 6.122, 22.746], [6.809, 7.306, 27.018], [10.31, 7.308, 27.017], [5.066, 9.711, 25.006], [5.057, 4.46, 25.01], [3.31, 0.622, 25.491], [10.683, 8.624, 22.937], [6.818, 6.096, 16.101], [1.559, 1.735, 25.208], [5.115, 9.865, 22.805], [5.062, 8.456, 26.591], [10.435, 5.978, 23.35], [3.311, 9.749, 26.96], [8.56, 3.206, 26.587], [3.359, 5.299, 19.684], [6.734, 5.641, 23.37], [8.56, 4.464, 25.005], [6.815, 2.055, 27.016], [8.559, 8.457, 26.592], [10.309, 4.5, 26.962], [6.813, 0.62, 25.49], [6.025, 7.987, 18.986], [5.581, 1.821, 18.502], [5.742, 3.672, 19.504], [8.794, 9.695, 22.911], [2.854, 0.596, 18.723], [1.56, 3.208, 26.595], [3.644, 3.477, 19.239], [3.311, 5.87, 25.496], [10.305, 9.75, 26.963], [7.092, 2.534, 20.74], [8.877, 5.489, 20.94], [8.674, 1.817, 20.442], [7.357, 9.059, 12.536], [0.403, 7.774, 20.399], [9.99, 3.689, 15.653], [9.01, 1.793, 18.799], [0.549, 6.067, 13.335], [6.58, 3.667, 12.798], [10.63, 9.734, 15.425], [3.378, 0.341, 23.325], [4.805, 8.33, 19.857], [2.197, 2.726, 14.216], [0.15, 10.541, 14.191], [10.25, 0.581, 23.399], [8.95, 7.051, 18.234], [0.316, 4.821, 18.165], [1.281, 5.501, 17.197], [1.874, 4.397, 16.231], [4.148, 1.121, 17.707], [9.83, 2.73, 21.235], [0.522, 6.545, 16.36], [0.942, 2.858, 15.629], [1.579, 5.623, 20.725], [5.093, 5.452, 18.523], [9.334, 4.016, 13.065], [1.648, 7.193, 13.247], [1.495, 10.433, 13.357], [3.103, 6.147, 23.26], [7.412, 4.567, 18.789], [3.514, 8.56, 19.064], [4.966, 4.655, 21.118], [7.912, 2.858, 13.385], [9.921, 3.72, 10.428]]}, "run_times": ["melt and quench of 2 cells with the learned potential PET-MAD, 64 runs (176 atoms): 3,109 to 8,227 s each on 4 vCPUs (AMD EPYC, Intel Xeon).", "r²SCAN relaxation, 126 runs (176 atoms): 161 to 2,006 s each on 16 vCPUs (AMD EPYC, Intel Xeon).", "HSE06 single point, 3 runs (176 atoms): 823 to 1,023 s each on 16 vCPUs (AMD EPYC)."]}